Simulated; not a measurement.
{"formula": "SrYSb", "space_group": "I4/mmm", "property": "magnetic ground state among collinear orders", "method": {"name": "r²SCAN+rVV10", "program": "dft", "known_error": "On metals with no moment on V to Ni or in an f shell in our tests, it told rightly whether a magnet has a net moment or is an antiferromagnet in 4 of 7, gave moments to 7 of 18 that have no magnetic order, and made weak magnets' moments several times too large. Its competing phases and elements may have used any of our builds. Put on one zero, their energies agreed within 0.13 meV per atom in nine of ten, but about one magnetic run in fifty ended in another state."}, "notes": ["The moments are spins alone, and a site's is that within a sphere whose radius is about 0.4 of its atom's shortest bond.", "The values with spin–orbit coupling rest on a further run, with no atom moved and the spins started along c. All the others leave it out.", "The polarisation is averaged over about 0.1 eV.", "r²SCAN+rVV10 can give a metal moments that are too large, or that the real one lacks, and can choose the wrong order."], "caution": "Some of these results are doubtful; see the notes after them.", "structure": {"cell": {"a": 4.805, "c": 17.223}, "sites": [["Sr", "4e", 0, 0, 0.1748], ["Y", "4c", 0, 0.5, 0], ["Sb", "4e", 0, 0, 0.3724]], "relaxed_in": "r²SCAN+rVV10", "starting_structure": "a calculated one from the Alexandria database"}, "values": {"magnetic_order": "ferromagnetic", "kind_of_order_is_decided_in_this_method": false, "net_moment_μB_per_formula_unit": 0.75, "magnetisation_T": 0.087, "site_moments_μB": {"Sr": 0.03, "Y": 0.38}, "spin_polarisation_at_fermi_level_percent": 46, "with_spin_orbit": {"sizes_of_spin_moments_μB": {"Y": 0.38}, "net_spin_moment_μB_per_formula_unit": 0.76}, "without_it_on_the_same_k_points": {"sizes_of_spin_moments_μB": {"Y": 0.38}, "net_spin_moment_μB_per_formula_unit": 0.76}, "list_of_orders": [{"order": "parallel spins", "energy_meV_per_magnetic_atom": 0}, {"order": "spins opposed in none of the Y–Y pairs at 3.40 Å and all at 8.61 Å", "energy_meV_per_magnetic_atom": 3.2}, {"order": "spins opposed in 1/4 of the Y–Y pairs at 3.40 Å and none at 8.61 Å", "energy_meV_per_magnetic_atom": 18.7}, {"order": "spins opposed in half of the Y–Y pairs at 3.40 Å and none at 8.61 Å (0.2 μB on Y)", "energy_meV_per_magnetic_atom": 40}]}, "ground_state": {"method": "r²SCAN+rVV10", "program": "dft", "energy_above_hull_meV_per_atom": 29}, "notes_on_the_results": {"notes": ["By their coarse meshes of k-points, the list's energies can be several meV off.", "The magnetic order is undecided, since the lowest states are too close to rank with confidence. One of them has opposed spins and no net moment, and the values are for another.", "This is the lowest state found from eight collinear starts. The list's distances and energies, per Y, are from rougher runs with fewer k-points, on the structure relaxed from parallel spins. With the full k-points, and relaxed only where that promised a gain, the best other state lies 3.0 meV per Y higher. The list leaves out further states, from +41 up."]}}